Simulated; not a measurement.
{"formula": "TiV3O8", "space_group": "P1", "property": "refractive index and optical absorption", "method": {"name": "r²SCAN+U by independent particles, moved to HSE06's gap, without excitons, local fields, phonons or spin–orbit coupling", "program": "dft", "known_error": "We have no test on magnets, and in our tests on 54 other crystals with direct gaps over 1.2 eV, it missed the refractive index measured below the gap by 3% on average."}, "notes": ["HSE06 can hold up moments and open a false gap in a compound that is really a metal, as many with one d electron or a mixed valence are.", "The onsets share the error of HSE06's gap. In our tests on seven magnetic oxides of Ti or V, HSE06's gap was 0.9 to 2.2 eV wider than the measured one.", "Coordinates of k are in the reciprocal axes of the conventional cell.", "The remaining notes are on the crystal's structure and ground state.", "r²SCAN+U can choose the wrong magnetic order, or give one to a crystal that really has none.", "A U can give moments to a compound with one d electron that really has none, as it does the metal SrVO₃, and VO₂, whose ions really pair."], "caution": "Some of these results are doubtful; see the notes after them.", "values": {"refractive_index_at_long_wavelengths": 2.36, "electronic_permittivity": 5.57, "refractive_index_at_589_nm": 2.62, "refractive_index_at_589_nm_by_polarisation": {"at 23° from a": 2.53, "at 28° from c": 2.61, "at 36° from b": 2.72}, "birefringence_at_long_wavelengths": 0.154, "birefringence_at_589_nm": 0.198, "abbe_number": null, "onset_of_direct_absorption_at_1_per_μm_eV": 2.35, "onset_above_band_gap_eV": 0.47, "onset_of_direct_absorption_at_10_per_μm_eV": 2.4, "direct_absorption_at_589_nm_per_μm": 0, "efficiency_of_an_ideal_solar_cell_0.5_μm_thick_by_direct_absorption_percent": 11.7}, "structure": {"cell": {"a": 3.708, "b": 7.651, "c": 10.271, "alpha": 90.72, "beta": 100.06, "gamma": 103.81}, "sites": [["Ti", "1a", 0, 0, 0], ["Ti", "1a", -0.0015, 0.4998, 0.5003], ["V", "1a", 0.0354, 0.3784, 0.7957], ["V", "1a", 0.1235, 0.878, 0.2957], ["V", "1a", 0.3405, 0.7727, 0.8102], ["V", "1a", 0.3392, 0.2729, 0.31], ["V", "1a", 0.3722, 0.1547, 0.6088], ["V", "1a", 0.3836, 0.6549, 0.1086], ["O", "1a", 0.0543, 0.1969, 0.9171], ["O", "1a", 0.0499, 0.6966, 0.4172], ["O", "1a", 0.1272, 0.5871, 0.6799], ["O", "1a", 0.1321, 0.0873, 0.1796], ["O", "1a", 0.2432, 0.5708, 0.9224], ["O", "1a", 0.252, 0.0705, 0.4232], ["O", "1a", 0.3197, 0.9646, 0.6852], ["O", "1a", 0.3221, 0.4645, 0.1849], ["O", "1a", 0.4542, 0.9201, 0.9859], ["O", "1a", 0.4509, 0.4199, 0.486], ["O", "1a", 0.5405, 0.3415, 0.7623], ["O", "1a", 0.5519, 0.8409, 0.2621], ["O", "1a", 0.8228, 0.312, 0.332], ["O", "1a", 0.8235, 0.812, 0.8318], ["O", "1a", 0.917, 0.2351, 0.6142], ["O", "1a", 0.9256, 0.7352, 0.1139]], "relaxed_in": "r²SCAN+U (U = 1.4 eV on Ti and 1 eV on V)", "starting_structure": "a calculated one from the Materials Project"}, "ground_state": {"method": "r²SCAN+U", "program": "dft", "energy_above_hull_meV_per_atom": 23, "magnetic_order": "ferromagnetic"}, "notes_on_the_results": {"notes": ["Every transition is moved up by 1.48 eV, which makes the least direct gap 2.35 eV, as in HSE06. The band gap in HSE06 is 1.88 eV, and without phonons nothing is absorbed between the two.", "The transition across r²SCAN+U's least direct gap, at the zone-boundary point k = (0, 0.5, −0.5), is weak: its Kane energy 2|p|²/m is 0.06 eV, as a mean over polarisations. No transition at that point up to 3.0 eV higher has a mean Kane energy of 1 eV. But absorption is strong just above that gap, so the transition across the least direct gap doesn't describe the edge.", "The polarisations' onsets lie close together: their spread, from where one reaches 1 per μm to where all do, is 0.04 eV.", "Up to 9 eV, the mean ε₂, smoothed, has peaks of 2.8 at 2.6 eV and 7.2 at 6.7 eV.", "The mean index rises by 0.1573 from 656 to 486 nm, for an Abbe number of 10.3, which doesn't count, since the crystal absorbs at or near those wavelengths.", "Sunlight (AM1.5G) offers 17.3 mA/cm² above the band gap of 1.88 eV, of which a film 500 nm thick on a mirror, with no reflection at its front, absorbs 8.1 by direct transitions. With only the radiative loss of a perfect absorber with that gap, a film's efficiency would be 11.7%. With so indirect a gap a real film also absorbs with a phonon's help, as silicon does, and could be far more efficient. That is as uncertain as the absorption near the edge.", "The shift exceeds the gap that it corrects, so the strength of the absorption near the edge is uncertain. Where that absorption is strong, the index is uncertain too, even at long wavelengths. In a magnet one shift for all transitions is crude, and those within an ion's own shell, which colour many such crystals, are missing."]}, "run_times": {"this_property": ["HSE06 single point with band energies (24 atoms, 30 k-points, bands at 7 k-points, spin-polarised): 1.8 min on 16 vCPUs (AMD EPYC).", "r²SCAN+U single point with independent-particle optics, 2 runs (24 atoms, 192 k-points, spin-polarised): 4.8 min (1 k-point for the optics, 70 empty bands) and 28 min (104 empty bands) on 16 vCPUs (AMD EPYC).", "Together these used 9.2 vCPU-hours."]}}